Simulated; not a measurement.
{"formula": "LiTl(NO3)2", "space_group": "C2/c", "property": "relaxed structure and formation energy", "method": {"name": "r²SCAN", "program": "our DFT code", "known_error": "On oxides and halides in our tests, it missed measured formation enthalpies by 0.07 eV per atom and volumes by 1% on average. Its competing phases and elements may have used any of our builds. Put on one zero, their energies agreed within 0.13 meV per atom in nine of ten, but about one magnetic run in fifty ended in another state."}, "notes": ["A learned potential took the relaxation's first steps, and DFT finished it. No distortion of lower symmetry was looked for, except any that an order of spins or orbitals brings, so the crystal may be unstable against one.", "The values with spin–orbit coupling rest on a further run, with no atom moved. All the others leave it out. In our tests on six compounds, our DFT code and VASP differed by 0.01 eV per atom on average in the coupling's effect on the formation energy.", "The hull is built from a list of measured and predicted phases of these elements, in the same method. Most of those were relaxed by a learned potential and then loosely by DFT, which in a few left the potential's cell as it was.", "Without spin–orbit coupling, which lowers free atoms of Tl, Pb, Bi and Po, the cohesive energy is too high.", "A label such as O1 counts that element's sites, in the structure's order.", "The formation energy is relative to bcc Li, hcp Tl, N₂ molecules and O₂ molecules.", "Our list of phases has no other structure of this formula, so none was compared.", "The gap in r²SCAN is typically 20 to 30% too narrow, by our tests."], "values": {"formation_energy_eV_per_atom": -0.79, "energy_above_hull_meV_per_atom": 20, "cohesive_energy_eV_per_atom": 3.82, "band_gap_eV": 3.56, "gap_is_direct": false, "least_direct_gap_eV": 3.65, "density_g_per_cm3": 4.25, "volume_Å3_per_atom": 13.11, "magnetic_order": "none", "formation_energy_with_spin_orbit_eV_per_atom": -0.772, "band_gap_with_spin_orbit_eV": 3.47, "least_direct_gap_with_spin_orbit_eV": 3.6, "dimensions_of_bonding": 3, "is_polar": false, "nearest_neighbours_Å": {"N–O": 1.25, "Li–O": 2.03, "Tl–O": 2.76}, "neighbours": {"Li": "6 O (4 at 2.03 and 2 at 2.57 Å) [LiO₆ octahedron, uneven bonds, angles 73 to 107°]", "Tl": "6 O (2 at 2.76, 2 at 2.88 and 2 at 2.91 Å) [2 more O at 3.33 Å]", "N": "3 O (2 at 1.25 and 1 at 1.26 Å)", "O1": "1 N at 1.26 Å, 1 Li at 2.03 Å and 1 Tl at 2.76 Å", "O2": "1 N at 1.25 Å, 1 Li at 2.57 Å and 1 Tl at 2.88 Å", "O3": "1 N at 1.25 Å, 1 Li at 2.03 Å and 1 Tl at 2.91 Å"}, "shortest_distances_of_other_pairs_Å": {"Tl–Tl": 3.74, "Li–Li": 3.98}, "lowest_mixture_of_other_formulas": [{"formula": "LiNO3", "space_group": "R-3c", "share_of_atoms": 0.5, "formation_energy_eV_per_atom": -1.028, "structure_is_from": "the Materials Project"}, {"formula": "TlNO3", "space_group": "Pnma", "share_of_atoms": 0.5, "formation_energy_eV_per_atom": -0.594, "structure_is_from": "the Materials Project"}], "energy_above_that_mixture_meV_per_atom": 20}, "structure": {"cell": {"a": 8.692, "b": 9.993, "c": 6.346, "beta": 107.87}, "sites": [["Li", "4e", 0, 0.1206, 0.25], ["Tl", "4e", 0, 0.5994, 0.25], ["N", "8f", 0.1995, 0.1182, 0.7236], ["O", "8f", 0.0814, 0.1679, 0.5771], ["O", "8f", 0.178, 0.3128, 0.1896], ["O", "8f", 0.194, 0.0007, 0.2843]], "relaxed_in": "r²SCAN", "before_relaxation": {"source": "a calculated one from the Alexandria database", "space_group": "C2/c", "cell": {"a": 8.887, "b": 10.551, "c": 6.43, "beta": 107.46}, "sites": [["Li", "4e", 0, 0.1077, 0.25], ["Tl", "4e", 0, 0.6125, 0.25], ["N", "8f", 0.2008, 0.1139, 0.7152], ["O", "8f", 0.0842, 0.1635, 0.5716], ["O", "8f", 0.1801, 0.32, 0.1918], ["O", "8f", 0.1961, 0.0024, 0.2652]]}}, "notes_on_the_results": {"notes": ["Through its 6 O, Li shares edges with 2 Tl, and corners with 2 Tl and 6 N. Through its 6 O, Tl shares edges with 2 Li, and corners with 2 Li and 6 N. Through its 3 O, N shares corners with 3 Li and 3 Tl.", "No moments survive from a start with parallel spins.", "The band gap is indirect, from the zone-boundary point k = (0.5, 0.5, 0) to Γ. The least direct gap lies at the zone-boundary point k = (0.5, 0.5, 0). Here k is in the reciprocal axes of the conventional cell."]}, "run_times": {"relaxation_and_ground_state": ["The learned potential PET-MAD, first guess at the structure, which DFT may not use (20 atoms): 22 s on 4 vCPUs (AMD EPYC).", "Our DFT code, r²SCAN single point, 2 runs (20 atoms): 8 s (3×3×3 k-mesh) and 18 s (40 k-points, spin-polarised) on 4 vCPUs (Intel Xeon).", "Our DFT code, r²SCAN relaxation, 2 runs (20 atoms): 5 s (40 k-points, 8 steps) and 5 s (144 k-points, 2 steps) on 16 vCPUs (AMD EPYC).", "Our DFT code, r²SCAN single point with band energies, 3 runs (20 atoms, 40 k-points): from 3 s (bands at 42 k-points) to 16 s (bands at 92 k-points) on 16 vCPUs, summing to 27 s.", "Our DFT code, r²SCAN+SOC single point with band energies (20 atoms, 3×3×3 k-mesh, bands at 12 k-points): 6 s on 16 vCPUs (AMD EPYC).", "Together these used 15 vCPU-minutes."]}}